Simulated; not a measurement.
{"formula": "HfSiO4", "space_group": "I4_1/amd", "property": "a dopant's or impurity's charge states, levels and formation energy", "of": {"defect": "K on Si's site"}, "series": ["Guests on Si's site in HfSiO4 (I4_1/amd)", "K on Si's site in different crystals"], "results": {"r²SCAN": {"method": {"name": "r²SCAN supercell at one k-point, searched from several starting structures in PBEsol, corrected for its size, and set against HSE06's band edges, with the energies of the states that are stable or nearly so from a larger supercell of 252 atoms", "program": "VASP 6.6.1 for the supercells and the alignment of the band edges, and our DFT code for the host's permittivities, gap in HSE06 and competing phases, with our own scripts for the search, the relaxations and the size correction", "known_error": "As it's run here, against 16 measured levels of s and p elements on a site (12 in Si or Ge), this method was 0.09 eV off on average, or 7% of the gap (34% at worst), where guessing mid-gap is 31% off. That passed our mark. It gave no value for 2 more. The tests of the method as it's run here weren't blind: the calculation, and our rules for which values count, were refined after results on those cases had been seen, though nothing was fitted to them. Localised holes have come out as much as 0.8 eV too deep, which for Zn in Ga₂O₃ was 108% of the measured depth. Formation energies were checked only for 8 interstitial 3d metals in Si, and were 0.43 eV (16%) from measured ones on average, and mostly too low.", "formation_energies": "They are VASP's, all raised by 0.22 eV, which is our DFT code's difference from it on single points at a charge of −3, each with its own elements. That is because VASP's PAW files here are lighter."}, "values": {"host_band_gap_in_HSE06_eV": 7.25, "stable_charges": [3, 2, 1, 0, -1, -2, -3], "transition_levels": [{"charges": "+3/+2", "above_valence_band_eV": 0.66, "below_conduction_band_eV": 6.58}, {"charges": "+2/+1", "above_valence_band_eV": 1.32, "below_conduction_band_eV": 5.92}, {"charges": "+1/0", "above_valence_band_eV": 2.31, "below_conduction_band_eV": 4.94}, {"charges": "0/-1", "above_valence_band_eV": 2.41, "below_conduction_band_eV": 4.84}, {"charges": "-1/-2", "above_valence_band_eV": null, "below_conduction_band_eV": null}, {"charges": "-2/-3", "rests_on": "the carrier's orbital in the distorted cell without it, which avoids self-interaction", "above_valence_band_eV": 3.46, "below_conduction_band_eV": 3.78, "kind": "hole localised at the defect"}], "formation_energy_with_fermi_level_at_valence_band_top_eV": {"+3": 4.41, "+2": 5.07, "+1": 6.39, "0": 8.7, "-1": 11.11, "-2": 13.93, "-3": 17.39}, "formation_energy_with_fermi_level_in_mid_gap_eV": 6.52, "growth_for_these_energies": {"favours_the_defect": "most", "chemical_potentials_from_elements_at_0_K_eV": {"K": -2.91, "Si": -7.1}, "in_equilibrium_with": ["O₂ gas at 1000 K and 1 bar", "solid K₂HfSi₃O₉ from OQMD", "solid HfO₂ from the Materials Project"]}, "unpaired_electrons": {"+3": 0, "+2": 1, "+1": 0, "0": 1, "-1": 0, "-2": 1, "-3": 0}, "capture_of_a_carrier": {"charge_before": -2, "captures": "electron", "zero_phonon_line_eV": 3.78, "relaxation_energy_eV": 1.55, "mean_phonon_energy_meV": 79, "huang_rhys_factor": 19.5, "classical_barrier_to_nonradiative_capture_eV": 0.8, "emission_peak_if_radiative_eV": 2.23, "emission_width_at_300_K_eV": 0.87}, "further_charges_may_be_stable": true}, "bader_charges": {"method": "Bader's partition of r²SCAN's density in our DFT code, on VASP's structures and spins, in units of e. They are usually much smaller than formal charges.", "by_the_cell's_charge": {"+3": {"guest": 0.81, "atom_that_it_replaces": 3.32, "nearest_neighbours": [{"element": "O", "count": 7, "mean_charge": -0.97, "in_the_perfect_crystal": -1.53}]}, "+2": {"guest": 0.79, "atom_that_it_replaces": 3.32, "nearest_neighbours": [{"element": "Hf", "count": 1, "mean_charge": 2.74, "in_the_perfect_crystal": 2.81}, {"element": "O", "count": 6, "mean_charge": -1.06, "in_the_perfect_crystal": -1.53}]}, "+1": {"guest": 0.79, "atom_that_it_replaces": 3.32, "nearest_neighbours": [{"element": "O", "count": 6, "mean_charge": -1.13, "in_the_perfect_crystal": -1.53}]}, "0": {"guest": 0.78, "atom_that_it_replaces": 3.32, "nearest_neighbours": [{"element": "O", "count": 6, "mean_charge": -1.23, "in_the_perfect_crystal": -1.53}]}, "−1": {"guest": 0.8, "atom_that_it_replaces": 3.32, "nearest_neighbours": [{"element": "O", "count": 5, "mean_charge": -1.21, "in_the_perfect_crystal": -1.53}]}, "−3": {"guest": 0.77, "atom_that_it_replaces": 3.32, "nearest_neighbours": [{"element": "O", "count": 5, "mean_charge": -1.32, "in_the_perfect_crystal": -1.53}]}}}, "second_code": {"method": "Our DFT code repeated the stable states in r²SCAN as single points on VASP's structures and spins, with its own PAW files and its own energies of the elements. It then searched each for a lower electronic state, with the spin free and the atoms held. The structures, the band edges, any change in a larger supercell and any hydrogen-like estimate are taken from the first calculation, so those aren't checked. For a localised carrier only the closed shell at its structure was repeated, since its energy is taken from that.", "levels_above_valence_band": {"(+3/+2)": {"VASP_eV": 0.66, "dft_eV": 0.62, "difference_as_percent_of_the_gap": -0.5}, "(+2/+1)": {"VASP_eV": 1.32, "dft_eV": 1.4, "difference_as_percent_of_the_gap": 1.1}, "(+1/0)": {"VASP_eV": 2.31, "dft_eV": 2.36, "difference_as_percent_of_the_gap": 0.8}, "(0/−1)": {"VASP_eV": 2.41, "dft_eV": 2.49, "difference_as_percent_of_the_gap": 1.2}, "(−2/−3)": {"VASP_eV": 3.46, "dft_eV": 3.45, "difference_as_percent_of_the_gap": -0.2}}, "formation_energy_from_the_elements_in_mid_gap": {"VASP_eV": 10.49, "dft_eV": 10.71, "difference_as_percent": 2.1}, "search_by_charge": {"+3": "It found no state more than 0.05 eV lower.", "+2": "It found no state more than 0.05 eV lower.", "+1": "It found no state more than 0.05 eV lower.", "0": "It found no state more than 0.05 eV lower.", "−1": "It found no state more than 0.05 eV lower.", "−3": "It found no state more than 0.05 eV lower."}}, "g0w0": {"method": "Our DFT code ran G₀W₀ from r²SCAN, without spin–orbit coupling, on the host's own cell, with a k-mesh of 3×3×3, and on the defect's closed shells, with the supercell's 96 sites and one k-point. A closed shell's quasiparticle gives the level with the atoms held, and our own code corrects that for the cell's size, taking its charge as a point. VASP's energy of the relaxation that follows is added where an electron leaves, and subtracted where one arrives. A level that takes several electrons at once is the mean of its steps. These levels weren't converged in the cell's size or checked against measurements, and a d or f level can depend strongly on the functional from which G₀W₀ starts.", "host's_gap_eV": 8.12, "levels": {"(+3/+2)": {"r²SCAN's_level_as_percent_of_HSE06's_gap": 9, "G₀W₀'s_level_above_its_valence_band_eV": 1.53, "as_percent_of_its_gap": 19, "steps": [{"from_charge": 3, "to_charge": 2, "G₀W₀'s_level_with_the_atoms_held_eV": 5.4, "r²SCAN's_relaxation_energy_eV": 3.79, "change_in_a_larger_supercell_eV": -0.08}]}, "(+2/+1)": {"r²SCAN's_level_as_percent_of_HSE06's_gap": 18, "G₀W₀'s_level_above_its_valence_band_eV": 1.41, "as_percent_of_its_gap": 17, "steps": [{"from_charge": 1, "to_charge": 2, "G₀W₀'s_level_with_the_atoms_held_eV": 0.55, "r²SCAN's_relaxation_energy_eV": 0.82, "change_in_a_larger_supercell_eV": 0.04}]}, "(+1/0)": {"r²SCAN's_level_as_percent_of_HSE06's_gap": 32, "G₀W₀'s_level_above_its_valence_band_eV": 2.98, "as_percent_of_its_gap": 37, "steps": [{"from_charge": 1, "to_charge": 0, "G₀W₀'s_level_with_the_atoms_held_eV": 6.13, "r²SCAN's_relaxation_energy_eV": 3.08, "change_in_a_larger_supercell_eV": -0.07}]}, "(0/−1)": {"r²SCAN's_level_as_percent_of_HSE06's_gap": 33, "G₀W₀'s_level_above_its_valence_band_eV": 2.52, "as_percent_of_its_gap": 31, "steps": [{"from_charge": -1, "to_charge": 0, "G₀W₀'s_level_with_the_atoms_held_eV": 1.24, "r²SCAN's_relaxation_energy_eV": 1.3, "change_in_a_larger_supercell_eV": -0.02}]}}}}, "HSE06": {"method": {"name": "HSE06 supercell at one k-point, with the atoms relaxed from where r²SCAN left them after a search in PBEsol, and corrected for its size, with r²SCAN's changes of energy in a larger supercell of 252 atoms", "program": "Our DFT code, after the semilocal runs in VASP 6.6.1, with our own scripts for the search, the relaxations and the size correction", "known_error": "As it's run here, against 18 measured levels of s and p elements on a site (13 in Si or Ge), this method was 0.08 eV off on average, or 9% of the gap (36% at worst), and mostly too high, where guessing mid-gap is 32% off. That passed our mark. The tests of the method as it's run here weren't blind: the calculation, and our rules for which values count, were refined after results on those cases had been seen, though nothing was fitted to them. It usually binds a localised hole less deeply than the study in r²SCAN does."}, "values": {"host_band_gap_eV": 7.25, "stable_charges": [3, 2, 1, 0, -1, -3], "transition_levels": [{"charges": "+3/+2", "above_valence_band_eV": 0.89, "below_conduction_band_eV": 6.36}, {"charges": "+2/+1", "above_valence_band_eV": 1.35, "below_conduction_band_eV": 5.9}, {"charges": "+1/0", "above_valence_band_eV": 2.41, "below_conduction_band_eV": 4.84}, {"charges": "0/-1", "above_valence_band_eV": 2.5, "below_conduction_band_eV": 4.74}, {"charges": "-1/-3", "above_valence_band_eV": 3.28, "below_conduction_band_eV": 3.97}], "further_charges_may_be_stable": true}}, "DD-RSH-CAM": {"method": {"name": "DD-RSH-CAM supercell at one k-point, with the atoms relaxed from where r²SCAN left them after a search in PBEsol, and corrected for its size, with r²SCAN's changes of energy in a larger supercell of 252 atoms", "program": "Our DFT code, after the semilocal runs in VASP 6.6.1, with our own scripts for the search, the relaxations and the size correction", "known_error": "As it's run here, against 16 measured levels of s and p elements on a site (13 in Si or Ge), this method was 0.10 eV off on average, or 10% of the gap (42% at worst), and mostly too high, where guessing mid-gap is 31% off. That passed our mark. It gave no value for 2 more. The tests of the method as it's run here weren't blind: the calculation, and our rules for which values count, were refined after results on those cases had been seen, though nothing was fitted to them. Localised holes have come out over 1 eV too deep, which for Li in MgO is over 150% of the measured depth."}, "values": {"host_band_gap_eV": 8.89, "stable_charges": [3, 2, 1, 0, -1, -3], "transition_levels": [{"charges": "+3/+2", "above_valence_band_eV": 2.07, "below_conduction_band_eV": 6.83}, {"charges": "+2/+1", "above_valence_band_eV": 2.42, "below_conduction_band_eV": 6.47}, {"charges": "+1/0", "above_valence_band_eV": 3.23, "below_conduction_band_eV": 5.66}, {"charges": "0/-1", "above_valence_band_eV": 3.51, "below_conduction_band_eV": 5.38}, {"charges": "-1/-3", "above_valence_band_eV": 4.38, "below_conduction_band_eV": 4.51}], "further_charges_may_be_stable": true}}}, "agreement": "The functionals r²SCAN, HSE06 and DD-RSH-CAM agree that this defect can turn positive (a donor level) or negative (an acceptor level), but not on its charges: in r²SCAN it is stable at a charge of +3, +2, +1, 0, −1, −2 and −3; in HSE06 and DD-RSH-CAM at +3, +2, +1, 0, −1 and −3. A level counts here however deep it is, and needn't dope the crystal. Further charges may be stable in each. Of the levels that can be compared, (+3/+2) differs most: r²SCAN, HSE06 and DD-RSH-CAM put it 9%, 12% and 23% of the way up their gaps, and differ by 14% of the gap. Levels that aren't settled in r²SCAN are left out of this comparison, and may differ more. These results aren't independent: the hybrids start from r²SCAN's structures and spins, or from each other's, and try no other charge, and r²SCAN takes HSE06's band edges.", "formation_energy_from_the_elements_in_mid_gap": {"about": "The guest comes from its element at 0 K, and any atom that it replaces returns to its own, so no compound limits their chemical potentials. The Fermi level is in the middle of HSE06's gap, and each method has its own lowest charge there. The elements have r²SCAN's structures and magnetic orders in each method, but for weak moments and moves worth under 0.05 eV, and any change that r²SCAN found in a larger supercell is added in each. Unless it's noted otherwise, the r²SCAN and rev-vdW-DF2 values are VASP's, shifted by our DFT code's difference from it on single points in r²SCAN. The HSE06 value comes from the same code and supercells as its levels, with no dispersion forces. The rev-vdW-DF2 value comes from single points in VASP on r²SCAN's structures and spins, at each charge within 0.5 eV of the lowest in r²SCAN. HSE06's and rev-vdW-DF2's formation energies haven't been checked against measurements. The shift of VASP's values is 0.22 eV upwards.", "r²SCAN": {"program": "VASP, shifted towards our DFT code", "charge": -3, "energy_eV": 10.71}, "HSE06": {"program": "our DFT code", "charge": -3, "energy_eV": 11.12, "by_charge_with_fermi_level_at_valence_band_top_eV": {"+3": 8.29, "+2": 9.18, "+1": 10.52, "0": 12.93, "−1": 15.43, "−3": 21.98}}, "rev-vdW-DF2": {"program": "VASP, shifted towards our DFT code", "charge": -3, "energy_eV": 10.31}, "agreement": {"on_the_sign": "they agree", "spread_eV": 0.81, "spread_as_percent_of_the_mean_size": 8}}, "explaining_quantities": {"about": "These are for the first supercell, and the charges that came out stable, except those whose energy is only an estimate. Each functional relaxes from the last one's structure, and stops once it's predicted to gain under 8 meV more (16 in r²SCAN, after its first step), so distances may be a few hundredths of an Å off its own minimum, or still the last one's. One k-point can split bonds that should be equal, by as much as 6% for a soft centre in a narrow gap, and so a splitting of that size doesn't show a real distortion. A guest's move off its site may be false too. Orbitals are Kohn–Sham ones at the supercell's one k-point, which misses the band edges, and count from that functional's own valence-band top with no correction for the cell's charge, so they aren't transition levels. The nearest atoms needn't all be bonded.", "host_band_edges_on_r²SCAN's_structure_with_the_mean_potentials_aligned": {"r²SCAN": {"valence_band_top_eV": 0.0, "conduction_band_bottom_eV": 5.95}, "HSE06": {"valence_band_top_eV": -0.82, "conduction_band_bottom_eV": 6.43}}, "host_static_permittivity_in_r²SCAN_principal_values": [11.6, 11.6, 11.6], "r²SCAN": {"moments_and_shares": "within VASP's atomic spheres", "nearest_atoms_of_the_replaced_atom_Å": {"O": [1.63, 1.63, 1.63, 1.63]}, "by_charge": {"+3": {"nearest_atoms_Å": {"O": [2.34, 2.47, 2.51, 2.52, 2.53, 2.59, 2.8]}, "guest_off_its_site_Å": 1.28, "largest_move_of_a_host_atom_Å": 1.86, "the_cell's_moment_μB": 0, "highest_filled_orbital": {"eV": 0.55, "percent_on_the_guest": 1}, "lowest_empty_orbital": {"eV": 3.81, "percent_on_the_guest": 5}}, "+2": {"nearest_atoms_Å": {"O": [2.3, 2.41, 2.47, 2.48, 2.53, 2.67, 2.86], "Hf": [2.77]}, "guest_off_its_site_Å": 1.47, "largest_move_of_a_host_atom_Å": 2.05, "the_cell's_moment_μB": 1, "moment_on_the_guest_μB": 0.0, "highest_filled_orbital": {"eV": 0.24, "percent_on_the_guest": 0}, "lowest_empty_orbital": {"eV": 0.85, "percent_on_the_guest": 2}}, "+1": {"nearest_atoms_Å": {"O": [2.27, 2.35, 2.48, 2.49, 2.52, 2.66], "Hf": [2.79]}, "guest_off_its_site_Å": 1.47, "largest_move_of_a_host_atom_Å": 1.95, "the_cell's_moment_μB": 0, "highest_filled_orbital": {"eV": 0.83, "percent_on_the_guest": 2}, "lowest_empty_orbital": {"eV": 3.96, "percent_on_the_guest": 1}}, "0": {"nearest_atoms_Å": {"O": [2.27, 2.33, 2.51, 2.51, 2.53, 2.64], "Hf": [2.83]}, "guest_off_its_site_Å": 1.44, "largest_move_of_a_host_atom_Å": 1.89, "the_cell's_moment_μB": 1, "moment_on_the_guest_μB": -0.01, "highest_filled_orbital": {"eV": 0.92, "percent_on_the_guest": 3}, "lowest_empty_orbital": {"eV": 2.75, "percent_on_the_guest": 0}}, "-1": {"nearest_atoms_Å": {"O": [2.27, 2.32, 2.4, 2.4, 2.72, 2.82]}, "guest_off_its_site_Å": 0.95, "largest_move_of_a_host_atom_Å": 1.53, "the_cell's_moment_μB": 0, "highest_filled_orbital": {"eV": 0.83, "percent_on_the_guest": 3}, "lowest_empty_orbital": {"eV": 4.52, "percent_on_the_guest": 7}}, "-2": {"nearest_atoms_Å": {"O": [2.19, 2.21, 2.32, 2.42, 2.66]}, "guest_off_its_site_Å": 0.92, "largest_move_of_a_host_atom_Å": 1.04, "percent_of_the_trapped_carrier_on_the_guest": 5}, "-3": {"nearest_atoms_Å": {"O": [2.2, 2.24, 2.35, 2.42, 2.64, 2.74]}, "guest_off_its_site_Å": 0.94, "largest_move_of_a_host_atom_Å": 1.01, "the_cell's_moment_μB": 0, "highest_filled_orbital": {"eV": 1.3, "percent_on_the_guest": 5}, "lowest_empty_orbital": {"eV": 5.88, "percent_on_the_guest": 0}}}}, "HSE06": {"moments_and_shares": "Hirshfeld's and Voronoi's, in our DFT code", "nearest_atoms_of_the_replaced_atom_Å": {"O": [1.62, 1.62, 1.62, 1.62]}, "by_charge": {"+3": {"nearest_atoms_Å": {"O": [2.33, 2.46, 2.51, 2.52, 2.54, 2.57, 2.79]}, "guest_off_its_site_Å": 1.28, "largest_move_of_a_host_atom_Å": 1.86, "the_cell's_moment_μB": 0, "highest_filled_orbital": {"eV": 0.66, "percent_on_the_guest": 1}, "lowest_empty_orbital": {"eV": 5.71, "percent_on_the_guest": 8}}, "+2": {"nearest_atoms_Å": {"O": [2.26, 2.45, 2.46, 2.47, 2.52, 2.66], "Hf": [2.78]}, "guest_off_its_site_Å": 1.45, "largest_move_of_a_host_atom_Å": 2.11, "the_cell's_moment_μB": 1, "moment_on_the_guest_μB": 0.01, "highest_filled_orbital": {"eV": 0.33, "percent_on_the_guest": 1}, "lowest_empty_orbital": {"eV": 2.55, "percent_on_the_guest": 1}}, "+1": {"nearest_atoms_Å": {"O": [2.25, 2.35, 2.47, 2.49, 2.52, 2.66], "Hf": [2.8]}, "guest_off_its_site_Å": 1.45, "largest_move_of_a_host_atom_Å": 1.96, "the_cell's_moment_μB": 0, "highest_filled_orbital": {"eV": 0.98, "percent_on_the_guest": 1}, "lowest_empty_orbital": {"eV": 6.04, "percent_on_the_guest": 4}}, "0": {"nearest_atoms_Å": {"O": [2.27, 2.32, 2.48, 2.5, 2.53, 2.61]}, "guest_off_its_site_Å": 1.45, "largest_move_of_a_host_atom_Å": 1.88, "the_cell's_moment_μB": 1, "moment_on_the_guest_μB": 0.0, "highest_filled_orbital": {"eV": 1.11, "percent_on_the_guest": 2}, "lowest_empty_orbital": {"eV": 4.49, "percent_on_the_guest": 1}}, "-1": {"nearest_atoms_Å": {"O": [2.27, 2.3, 2.38, 2.43, 2.74, 2.81]}, "guest_off_its_site_Å": 0.93, "largest_move_of_a_host_atom_Å": 1.56, "the_cell's_moment_μB": 0, "highest_filled_orbital": {"eV": 0.82, "percent_on_the_guest": 2}, "lowest_empty_orbital": {"eV": 6.34, "percent_on_the_guest": 6}}, "-3": {"nearest_atoms_Å": {"O": [2.19, 2.23, 2.34, 2.4, 2.66]}, "guest_off_its_site_Å": 0.92, "largest_move_of_a_host_atom_Å": 0.99, "the_cell's_moment_μB": 0, "highest_filled_orbital": {"eV": 1.37, "percent_on_the_guest": 4}, "lowest_empty_orbital": {"eV": 7.16, "percent_on_the_guest": 0}}}}, "DD-RSH-CAM": {"moments_and_shares": "Hirshfeld's and Voronoi's, in our DFT code", "nearest_atoms_of_the_replaced_atom_Å": {"O": [1.61, 1.61, 1.61, 1.61]}, "by_charge": {"+3": {"nearest_atoms_Å": {"O": [2.33, 2.46, 2.51, 2.51, 2.54, 2.56, 2.78]}, "guest_off_its_site_Å": 1.27, "largest_move_of_a_host_atom_Å": 1.86, "the_cell's_moment_μB": 0, "highest_filled_orbital": {"eV": 0.68, "percent_on_the_guest": 1}, "lowest_empty_orbital": {"eV": 7.39, "percent_on_the_guest": 9}}, "+2": {"nearest_atoms_Å": {"O": [2.26, 2.45, 2.47, 2.47, 2.52, 2.66], "Hf": [2.8]}, "guest_off_its_site_Å": 1.43, "largest_move_of_a_host_atom_Å": 2.14, "the_cell's_moment_μB": 1, "moment_on_the_guest_μB": 0.0, "highest_filled_orbital": {"eV": 0.39, "percent_on_the_guest": 1}, "lowest_empty_orbital": {"eV": 4.74, "percent_on_the_guest": 1}}, "+1": {"nearest_atoms_Å": {"O": [2.25, 2.34, 2.46, 2.49, 2.52, 2.66]}, "guest_off_its_site_Å": 1.42, "largest_move_of_a_host_atom_Å": 1.96, "the_cell's_moment_μB": 0, "highest_filled_orbital": {"eV": 1.03, "percent_on_the_guest": 1}, "lowest_empty_orbital": {"eV": 7.8, "percent_on_the_guest": 8}}, "0": {"nearest_atoms_Å": {"O": [2.28, 2.31, 2.47, 2.5, 2.53, 2.58]}, "guest_off_its_site_Å": 1.46, "largest_move_of_a_host_atom_Å": 1.89, "the_cell's_moment_μB": 1, "moment_on_the_guest_μB": 0.0, "highest_filled_orbital": {"eV": 1.08, "percent_on_the_guest": 2}, "lowest_empty_orbital": {"eV": 6.83, "percent_on_the_guest": 1}}, "-1": {"nearest_atoms_Å": {"O": [2.27, 2.29, 2.38, 2.44, 2.76, 2.82]}, "guest_off_its_site_Å": 0.91, "largest_move_of_a_host_atom_Å": 1.56, "the_cell's_moment_μB": 0, "highest_filled_orbital": {"eV": 0.78, "percent_on_the_guest": 1}, "lowest_empty_orbital": {"eV": 8.11, "percent_on_the_guest": 7}}, "-3": {"nearest_atoms_Å": {"O": [2.18, 2.21, 2.32, 2.39, 2.68]}, "guest_off_its_site_Å": 0.89, "largest_move_of_a_host_atom_Å": 0.99, "the_cell's_moment_μB": 0, "highest_filled_orbital": {"eV": 1.43, "percent_on_the_guest": 4}, "lowest_empty_orbital": {"eV": 8.78, "percent_on_the_guest": 0}}}}}, "structure": {"host": {"relaxed_in": "r²SCAN", "relaxed_by": "our DFT code", "origin_choice": 2, "cell": {"a": 6.581, "c": 5.971}, "sites": [["Hf", "4a", 0, 0.75, 0.125], ["Si", "4b", 0, 0.25, 0.375], ["O", "16h", 0, 0.0654, 0.1948]], "starting_structure": "a measured one from the Crystallography Open Database"}, "defect_in_r²SCAN": {"supercell_vectors_Å": [[6.581, -6.581, 5.971], [6.581, 6.581, 5.971], [-6.581, -6.581, 5.971]], "the_16_nearest_atoms_from_the_guest_by_charge_Å": {"+3": [["O", -2.07, 0.95, -0.55], ["O", -1.08, 1.85, -1.23], ["O", 0.23, -2.49, 0.25], ["O", 2.43, -0.38, -0.56], ["O", 0.8, 1.05, 2.16], ["O", -2.16, 1.13, 0.87], ["O", -0.99, -1.17, 2.35], ["O", 1.04, 0.78, -2.63], ["Si", -0.98, -2.47, 1.36], ["Si", 2.35, 0.83, -1.67], ["Hf", 2.69, 0.86, 1.23], ["O", 2.3, 2.01, -0.53], ["O", 2.34, -1.21, 1.74], ["O", -2.15, -2.42, 0.21], ["Hf", -1.11, 0.85, 3.01], ["Hf", -0.98, -2.73, -1.64]], "+2": [["O", 0.57, 1.32, 1.79], ["O", -1.84, 1.55, 0.08], ["O", 0.5, -2.26, 0.87], ["O", -0.81, 2.27, -0.57], ["O", 2.53, -0.03, 0.05], ["O", 1.26, 1.19, -2.04], ["Hf", -0.76, -2.44, -1.07], ["O", 1.31, -2.11, -1.43], ["O", -1.88, -2.07, 0.8], ["O", -1.95, 1.69, 1.42], ["Si", -0.72, -2.15, 1.96], ["Si", 2.56, 1.21, -1.02], ["O", -0.73, -0.88, -2.8], ["Hf", -0.75, 1.26, -2.75], ["O", -0.74, -0.86, 2.94], ["Hf", 2.62, -2.14, 0.48]], "+1": [["O", 0.58, 1.27, 1.79], ["O", -1.91, 1.37, 0.09], ["O", -0.9, 2.23, -0.63], ["O", 0.47, -2.28, 0.9], ["O", 2.52, -0.06, 0.07], ["O", 1.26, 1.16, -2.03], ["Hf", -0.78, -2.47, -1.03], ["O", 1.28, -2.12, -1.39], ["O", -2.05, 1.52, 1.49], ["O", -1.91, -2.11, 0.83], ["Si", 2.55, 1.18, -0.99], ["O", -0.76, -0.91, -2.75], ["Si", -0.75, -2.18, 1.99], ["Hf", -0.78, 1.24, -2.7], ["O", -0.76, -0.91, 2.98], ["Hf", 2.59, -2.16, 0.5]], "0": [["O", 0.51, 1.2, 1.86], ["O", -2.13, 0.92, 0.25], ["O", -0.73, 2.24, -0.84], ["O", 2.5, -0.14, 0.11], ["O", 0.42, -2.32, 0.93], ["O", 1.32, 1.03, -2.05], ["Hf", -0.83, -2.53, -0.98], ["O", 1.24, -2.2, -1.35], ["Si", 2.55, 1.1, -0.96], ["O", -2.2, 1.12, 1.6], ["O", -0.79, -0.98, -2.69], ["Hf", -0.78, 1.25, -2.59], ["O", -1.97, -2.18, 0.89], ["Si", -0.79, -2.25, 2.03], ["O", -0.79, -1.01, 3.06], ["Hf", 2.44, 1.1, 2.1]], "-1": [["O", 1.12, 1.18, -1.59], ["O", 0.95, -1.44, -1.55], ["O", 2.11, -0.2, 1.12], ["O", -0.9, 0.01, 2.23], ["O", -2.43, 1.04, -0.66], ["O", -2.4, -1.34, -0.66], ["Hf", -2.73, -0.15, 1.14], ["O", -0.32, 2.99, 0.19], ["Si", -2.43, -0.15, -1.78], ["O", -1.19, -0.12, -2.81], ["Hf", 1.16, -0.18, 2.87], ["O", 0.97, 1.92, 2.35], ["Hf", 0.96, -0.15, -3.12], ["O", -0.33, -3.35, 0.19], ["O", 0.89, -2.22, 2.37], ["Si", 0.92, 3.1, 1.24]], "-2": [["O", 1.26, 0.98, -1.5], ["O", -0.8, -0.68, 1.94], ["O", 0.89, -1.66, -1.36], ["O", 2.01, -0.4, 1.28], ["O", -2.5, 0.79, -0.44], ["O", -0.36, 2.76, 0.35], ["O", -1.24, -0.33, -2.59], ["O", -2.44, -1.6, -0.46], ["Si", -2.49, -0.4, -1.56], ["Hf", -2.7, -0.43, 1.42], ["Hf", 0.92, -0.39, -2.97], ["O", 0.82, 1.68, 2.55], ["Hf", 0.94, -0.42, 3.03], ["Si", 0.85, 2.86, 1.44], ["Hf", 0.88, 2.85, -1.65], ["O", -2.5, 1.63, 1.85]], "-3": [["O", 1.3, 0.92, -1.53], ["O", -0.84, -0.76, 1.93], ["O", 0.83, -1.74, -1.34], ["O", 1.98, -0.49, 1.3], ["O", -2.51, 0.71, -0.43], ["O", -0.38, 2.69, 0.36], ["O", -1.27, -0.41, -2.57], ["Si", -2.51, -0.49, -1.53], ["O", -2.47, -1.71, -0.46], ["Hf", -2.65, -0.54, 1.44], ["O", 0.78, 1.6, 2.57], ["Hf", 0.89, -0.47, -2.97], ["Hf", 0.83, -0.52, 3.05], ["Si", 0.82, 2.78, 1.46], ["Hf", 0.87, 2.77, -1.64], ["O", -2.5, 1.56, 1.87]]}}}, "notes": {"on all the methods": ["Charges from +3 to −3 were calculated, in a supercell of 96 atoms whose images lie 11.1 Å apart. There, at one mean-value k-point, away from Γ, VASP relaxed 159 defect structures with PBEsol, and then, with r²SCAN, the best at each charge that the defect held. A relaxation stops, often at its first step in the second functional, once it is predicted to gain under 4 meV more in the first or 8 meV in the second (16 after its first step), and that gain is counted. One that runs out of steps may have up to 50 meV left. The size correction (after Kumagai and Oba) uses a static permittivity of 11.6. Of the structures in PBEsol, 108 began from random distortions, at charges of +3, +2, +1, 0, −1, −2 and −3, and five of these came to no usable end. An earlier best structure at each such charge was also relaxed further in PBEsol, towards a tolerance of 0.2 meV. Where PBEsol left other forms near the best there, the lowest few were relaxed in r²SCAN too. Last, three in PBEsol began from the best structure of a nearby charge, which led to a lower state at a charge of 0. That stage, with its finds carried to nearby charges, lowered the first supercell's own state by 0.68 eV at +3, 0.89 eV at +2, 0.96 eV at +1 and 0.29 eV at 0. Since the first supercell's size can decide between close structures, one more of them, at a charge of −3, was relaxed in r²SCAN in a larger one too. No clearly lower state came of that.", "At a charge of +1 at least one starting structure didn't settle, or moved atoms too far out for this cell, and is left out.", "The search didn't go past a charge of +3, at which two O are bonded to each other. Such a state can often take a further hole, so a higher charge may be stable.", "This K has no valence electron left to give once the defect's charge is −3, so at −1 and +1 the further holes are on the host's atoms.", "Only the nearest neighbours are listed, so longer bonds may be left out.", "Every value leaves out spin–orbit coupling, which in r²SCAN hardly changes the host's gap.", "The host was relaxed with its symmetry kept. On a coarser k-mesh that both codes took, VASP's gap with the supercell's PAW files differs from our DFT code's in HSE06 by −0.108 eV (−1.5%), and in DD-RSH-CAM by −0.195 eV (−2.2%). The conduction-band bottom is set by our DFT code's gap, so depths below it from VASP's cells would change by as much against VASP's own.", "DD-RSH-CAM's share of exact exchange comes from the electronic permittivity in r²SCAN, and wasn't made self-consistent. Fitted to the screening in the random-phase approximation on r²SCAN's bands, its inverse range is 1.49 Å⁻¹.", "The search can still miss a lower structure. In 91 settled defects of a random sample, twelve further random starting structures at each charge that they held lowered the least energy at some Fermi level by over 0.1 eV in 11, in r²SCAN's first supercell. The median of those falls was 0.4 eV (17% of the gap), and the largest 1.9 eV. Counting unstable charges too, 27 of 424 states fell by over 0.1 eV. This record's search had one more round than was tested there, and how often that still misses a structure wasn't measured.", "At a charge of 0, the search's last stage replaced its earlier state, for a gain of under 0.5 eV. That earlier state could still be the lower in a larger supercell or a hybrid.", "To scale any error here, 0.1 eV is 1.4% of this crystal's gap in HSE06. The tests and other runs of ours that the methods' notes cite mostly used earlier builds of the programs."], "on r²SCAN": ["Aligned by the mean electrostatic potential, HSE06's valence-band top lies 0.82 eV below r²SCAN's, and its conduction-band bottom 0.48 eV above r²SCAN's, whose gap is 5.95 eV with the supercell's settings. Unless it is said below, a deep level stays put while those edges move, so its depth changes by that edge's shift.", "With r²SCAN, VASP also relaxed the states that are stable or nearly so in a larger supercell, of 252 atoms whose images lie 14.5 Å apart, and corrected them likewise. That changed their energies by +0.07 eV at +3, −0.01 eV at +2, +0.03 eV at +1, −0.03 eV at 0, −0.05 eV at −1, −0.04 eV at −2, −0.02 eV at −2 with the hole trapped, +0.02 eV at −2 with the hole trapped in another way and −0.03 eV at −3. The results include those changes, while the structures and the relaxation that follows a capture are the first cell's. Any other charge takes the change of the nearest one that was repeated without a trapped carrier. Counting from the valence-band top, the first cell alone gave (+3/+2) at 0.74 eV; (+2/+1) at 1.28 eV; (+1/0) at 2.37 eV; (0/−1) at 2.43 eV; (−1/−2) unsettled at 2.78 eV; (−2/−3) at 3.48 eV.", "The level (−1/−2) isn't settled, since if the localised hole comes out too deep, it comes out too near the valence band. The crossing (−1/−3) doesn't depend on that, and lies 3.14 eV above the valence-band top. At the level (−2/−3) the hole is localised on a pair of O that were 2.34 Å apart. Its energy is taken from the orbital that it empties, in the distorted cell with that orbital filled, since r²SCAN would spread it out, and moves with the valence-band top from r²SCAN to HSE06.", "At a charge of −3, it has 5 O at 2.20 to 2.64 Å, where Si had 4 O at 1.62 Å, and lies 0.9 Å off the site, and 2 O atoms have moved 0.9 to 1.0 Å away from the defect's site. At a charge of −1, it has 5 O at 2.27 to 2.72 Å, where Si had 4 O at 1.62 Å, and lies 0.9 Å off the site, and one O atom has moved 1.5 Å away from the defect's site, and two O have formed a bond of 1.47 Å. At a charge of 0, with one unpaired electron and 59% of the atoms' spin on one O, it has 6 O at 2.27 to 2.64 Å, where Si had 4 O at 1.62 Å (of which 1 O is now 2.94 Å away), and lies 1.4 Å off the site, and one O atom has moved 1.9 Å off its site, and two O have formed a bond of 1.37 Å. At a charge of +1, it has 6 O at 2.27 to 2.66 Å, where Si had 4 O at 1.62 Å (of which 1 O is now 2.95 Å away), and lies 1.5 Å off the site, and one O atom has moved 2.0 Å off its site, and two O have formed a bond of 1.42 Å. At a charge of +2, with one unpaired electron and 88% of the atoms' spin on four O, it has 6 O at 2.30 to 2.67 Å and 1 Hf at 2.77 Å, where Si had 4 O at 1.62 Å (of which 1 O is now 2.95 Å away), and lies 1.5 Å off the site, and one O atom has moved 2.1 Å off its site, and two O have formed a bond of 1.35 Å. At a charge of −2 the defect has the localised hole. It is shared by two O, which close from 2.34 to 2.01 Å and hold 40% of its orbital each.", "At a charge of −2 the defect can capture an electron from the conduction-band bottom, which frees 3.78 eV. The atoms then move, by 2.7 amu^½ Å in mass-weighted distance, and give 1.55 eV to phonons, so the emission peaks at 2.23 eV. Of that relaxation, 0.39 eV is the correction for the cell's size, mostly for the ions' polarisation beyond it. The motion and its forces are only those within the cell. By the forces that set off that motion, the phonons' mean energy is 79 meV, and so the Huang–Rhys factor is 20. That makes the band 0.83 eV wide at half its height in the cold, and 0.87 eV at 300 K. The two states' parabolas cross 0.80 eV up, which is the classical barrier to capture without light. Any error in HSE06's gap passes into these energies. Stiff modes rule the phonons' mean energy, so the Huang–Rhys factor is a lower bound. The electron is taken from its band's edge, though by this method it first traps itself in this crystal, by 0.55 eV, which would lower the zero-phonon line by as much. In our tests of an earlier version of this method in GaN, emission peaks were 0.15 to 0.9 eV too low, or 4 to 26% of its gap.", "By this method a hole also traps itself in the perfect crystal, by 0.36 eV, so no more than the rest of its depth binds it to the defect.", "These numbers aren't settled, and are only for information. Counted from the valence-band top, the runs put the level (−1/−2) at 2.82 eV.", "O₂ is taken as no richer than at 1000 K and 1 bar, and all else is at 0 K. With the Fermi level less than 1.45 eV below the conduction-band bottom its energy is below zero, so it would form until it had pushed the Fermi level back.", "The supercell's shape and volume were held, and the strain around this K reaches its images, so the formation energies may be too high or too low.", "The level (+3/+2) lies inside r²SCAN's own valence band, and would leave the gap if it moved with that edge to HSE06's. The charge −2 may not be stable, since its hole moves with a band edge that may lie far beyond HSE06's. The charge 0 is stable by only 0.05 eV, which is within this method's error, so it may not be stable at all. Its structure at a charge of +3 isn't described here, and may differ by bonds that are broken or made. HSE06 often makes so wide a gap too narrow, by a few tenths of an eV or, in the widest, by over 2 eV, so levels may lie further from one edge or both than is given, and one just inside the true gap may be missed. The edges' error also passes into the formation energies of charged states, and of those with a shallow or localised carrier.", "At a charge of +3, some of the holes are in a bond between the host's own O atoms. In r²SCAN the lowest such bond that we found in the perfect crystal, calculated likewise, has its own level (+2/0) 0.18 eV below the valence-band top. To move two of the defect's holes into one far away would cost 2.35 eV at +3. The perfect crystal wasn't tried with several such bonds, which may attract each other, so a level at which a second one forms may still be the host's.", "The chemical potentials rest on energies at 0 K in r²SCAN, by our DFT code, of the elements, the host and any competing phases, each relaxed within its symmetry and searched for lower magnetic states in small cells. Those phases were picked from lists of known and predicted crystals by earlier calculations and learned potentials' estimates, so one may have been missed. Unmeasured cells that seem to be only the host with a little of the guest weren't counted.", "The potentials depend on a compound of which our lists have no measured structure. If it isn't really so stable, the defect would usually cost less.", "Between the charges +3 and +2 this K's Bader charge changes by only 0.02 e, so the carriers that make that difference probably lie mostly on the host's atoms.", "Between the charges +2 and +1 this K's Bader charge changes by only 0.01 e, so the carriers that make that difference probably lie mostly on the host's atoms.", "Between the charges +1 and 0 this K's Bader charge changes by only 0.01 e, so the carriers that make that difference probably lie mostly on the host's atoms.", "Between the charges 0 and −1 this K's Bader charge changes by only 0.02 e, so the carriers that make that difference probably lie mostly on the host's atoms.", "Between the charges −1 and −3 this K's Bader charge changes by only 0.03 e, so the carriers that make that difference probably lie mostly on the host's atoms."], "on HSE06": ["Our DFT code then relaxed the perfect cell and nine of the defect's structures in HSE06, on the same lattice. The perfect cell's atoms moved by up to 0.01 Å, which gained 0.07 eV, and the defect's structures were given the same moves beforehand. The valence-band top and the gap of 7.24 eV are HSE06's by our DFT code for the crystal's own cell, whose atoms were relaxed likewise, but on a k-mesh and with its symmetry kept. That hardly changed the gap.", "At each structure's end our DFT code searched for a lower electronic state, with the net spin free. The atoms were held in that search, so it can miss a state that is lower only once they have moved. For the states that count it found none more than 0.03 eV lower.", "With r²SCAN, VASP also relaxed the states that are stable or nearly so in a larger supercell, of 252 atoms whose images lie 14.5 Å apart, and corrected them likewise. That changed their energies by +0.07 eV at +3, −0.01 eV at +2, +0.03 eV at +1, −0.03 eV at 0, −0.05 eV at −1, −0.02 eV at −2 and −0.03 eV at −3. HSE06 wasn't run in that cell, and its energies at those charges are given the same changes. Any other charge takes the change of the nearest one that was repeated without a trapped carrier. Where its own hole is spread and not trapped, that state takes the change of the one without it.", "As the Fermi level rises through the gap, the defect's charge goes from +3 to +2, then +1, then 0, then −1, then −3. (+3/+2) lies 0.89 eV above the valence-band top and 6.36 eV below the conduction-band bottom. (+2/+1) lies 1.35 eV above the valence-band top and 5.90 eV below the conduction-band bottom. (+1/0) lies 2.41 eV above the valence-band top and 4.84 eV below the conduction-band bottom. (0/−1) lies 2.50 eV above the valence-band top and 4.74 eV below the conduction-band bottom. (−1/−3) lies 3.28 eV above the valence-band top and 3.97 eV below the conduction-band bottom. It takes more than one electron at once (negative U), and there the charge −2 lies 0.15 eV higher.", "Counting from the valence-band top, the study from r²SCAN's energies, in the same gap, has (+3/+2) at 0.66 eV; (+2/+1) at 1.32 eV; (+1/0) at 2.31 eV; (0/−1) at 2.41 eV; (−1/−2) unsettled at 2.82 eV; (−2/−3) at 3.46 eV. That study's energy at a charge of −2 isn't plain r²SCAN's, whose self-interaction tends to spread a carrier. The trapped hole's energy is taken from its orbital, as calculated in the same structure without that carrier.", "At a charge of −3, it has 5 O at 2.19 to 2.66 Å, where Si had 4 O at 1.62 Å, and lies 0.9 Å off the site, and 2 O atoms have moved 0.9 to 1.0 Å away from the defect's site. At a charge of −1, it has 5 O at 2.27 to 2.74 Å, where Si had 4 O at 1.62 Å, and lies 0.9 Å off the site, and one O atom has moved 1.6 Å away from the defect's site, and two O have formed a bond of 1.42 Å. At a charge of 0, with one unpaired electron and 87% of the atoms' spin on two O, it has 6 O at 2.27 to 2.61 Å, where Si had 4 O at 1.62 Å (of which 1 O is now 2.98 Å away), and lies 1.5 Å off the site, and one O atom has moved 1.9 Å off its site, and two O have formed a bond of 1.29 Å. At a charge of +1, it has 6 O at 2.25 to 2.66 Å, where Si had 4 O at 1.62 Å (of which 1 O is now 2.91 Å away), and lies 1.4 Å off the site, and one O atom has moved 2.0 Å off its site, and two O have formed a bond of 1.39 Å. At a charge of +2, with one unpaired electron and 74% of the atoms' spin on two O, it has 6 O at 2.26 to 2.66 Å, where Si had 4 O at 1.62 Å (of which 1 O is now 2.93 Å away), and lies 1.4 Å off the site, and one O atom has moved 2.1 Å off its site, and two O have formed a bond of 1.28 Å.", "The defect's own relaxation in HSE06 gained 0.13 eV at +3, 0.19 eV at +2, 0.06 eV at +1, 0.13 eV at 0, 0.07 eV at −1, 0.04 eV at −2 and 0.02 eV at −3. With self-interaction taken out, the study in r²SCAN traps a hole 3.46 eV from the valence-band top, at a charge of −2. Methods can differ by half an eV or more on such a carrier, even on one structure.", "The following capture's numbers are only for information, and aren't settled, since one of its two states isn't counted as stable. At a charge of −1 the defect can capture an electron from the conduction-band bottom, which frees 3.82 eV. The atoms then move, by 5.7 amu^½ Å in mass-weighted distance, and give 3.55 eV to phonons, so the emission peaks at 0.27 eV. Of that relaxation, 0.27 eV is the correction for the cell's size, mostly for the ions' polarisation beyond it. The motion and its forces are only those within the cell. By the forces that set off that motion, the phonons' mean energy is 51 meV, and so the Huang–Rhys factor is 69. That makes the band 1.00 eV wide at half its height in the cold, and 1.15 eV at 300 K. The two states' parabolas cross 0.01 eV up, which is the classical barrier to capture without light. Any error in HSE06's gap passes into these energies. This capture is at the level (−1/−2), 3.42 eV above the valence-band top and 3.82 eV below the conduction-band bottom. That isn't among the levels above, since the state at a charge of −2 misses being stable by 0.15 eV where it comes nearest. In that state, with one unpaired electron and 88% of the atoms' spin on two O, it has 5 O at 2.19 to 2.67 Å, where Si had 4 O at 1.62 Å, and lies 0.9 Å off the site, and one O atom has moved 1.1 Å away from the defect's site.", "The charge 0 is stable by only 0.04 eV, which is within this method's error, so it may not be stable at all. HSE06 often makes so wide a gap too narrow, by a few tenths of an eV or, in the widest, by over 2 eV, so levels may lie further from one edge or both than is given, and one just inside the true gap may be missed.", "The search can miss holes that are trapped on separate anions, and the hybrid was given a further start for them only where its notes say so, on one choice of atoms. So a state with several holes may lie lower than any here, by some tenths of an eV or more, which would move or add levels on the valence band's side.", "At a charge of +3, some of the holes are in a bond between the host's own O atoms. In HSE06 the lowest such bond that we found in the perfect crystal, calculated likewise, has its own level (+2/0) 0.07 eV below the valence-band top. To move two of the defect's holes into one far away would cost 2.38 eV at +3. The perfect crystal wasn't tried with several such bonds, which may attract each other, so a level at which a second one forms may still be the host's."], "on DD-RSH-CAM": ["Our DFT code then relaxed the perfect cell and nine of the defect's structures in DD-RSH-CAM, on the same lattice. The perfect cell's atoms moved by up to 0.01 Å, which gained 0.30 eV, and the defect's structures were given the same moves beforehand. The valence-band top and the gap of 8.89 eV are DD-RSH-CAM's by our DFT code for the crystal's own cell, whose atoms were relaxed likewise, but on a k-mesh and with its symmetry kept. That narrowed the gap by 0.03 eV. DD-RSH-CAM's share of exact exchange falls from 100% at short range to 27% at long range, which is the inverse of the crystal's electronic permittivity, and is half way between at 0.3 Å. Where a band edge is made of d levels whose shell isn't full, DD-RSH-CAM's gap can be far too wide: by 1 to 3 eV in the monoxides from MnO to NiO (Liu et al., 2020, J. Phys.: Condens. Matter 32, 015502). In our tests it is 0.7 eV too wide in TiO₂, whose shell is empty, and in LiCoO₂, whose cobalt has no moment, it is 6.5 eV where HSE06 gives 4.2.", "At each structure's end our DFT code searched for a lower electronic state, with the net spin free. The atoms were held in that search, so it can miss a state that is lower only once they have moved. For the states that count it found none more than 0.03 eV lower.", "With r²SCAN, VASP also relaxed the states that are stable or nearly so in a larger supercell, of 252 atoms whose images lie 14.5 Å apart, and corrected them likewise. That changed their energies by +0.07 eV at +3, −0.01 eV at +2, +0.03 eV at +1, −0.03 eV at 0, −0.05 eV at −1, −0.02 eV at −2 and −0.03 eV at −3. DD-RSH-CAM wasn't run in that cell, and its energies at those charges are given the same changes. Any other charge takes the change of the nearest one that was repeated without a trapped carrier. Where its own hole is spread and not trapped, that state takes the change of the one without it.", "As the Fermi level rises through the gap, the defect's charge goes from +3 to +2, then +1, then 0, then −1, then −3. (+3/+2) lies 2.07 eV above the valence-band top and 6.83 eV below the conduction-band bottom. (+2/+1) lies 2.42 eV above the valence-band top and 6.47 eV below the conduction-band bottom. (+1/0) lies 3.23 eV above the valence-band top and 5.66 eV below the conduction-band bottom. (0/−1) lies 3.51 eV above the valence-band top and 5.38 eV below the conduction-band bottom. (−1/−3) lies 4.38 eV above the valence-band top and 4.51 eV below the conduction-band bottom. It takes more than one electron at once (negative U), and there the charge −2 lies 0.10 eV higher.", "Counting from the valence-band top, the study from r²SCAN's energies, in HSE06's gap of 7.2 eV, has (+3/+2) at 0.66 eV; (+2/+1) at 1.32 eV; (+1/0) at 2.31 eV; (0/−1) at 2.41 eV; (−1/−2) unsettled at 2.82 eV; (−2/−3) at 3.46 eV. That puts (+3/+2) 6.58 eV, (+2/+1) 5.92 eV, (+1/0) 4.94 eV, (0/−1) 4.84 eV and (−2/−3) 3.78 eV below HSE06's conduction-band bottom. That study's energy at a charge of −2 isn't plain r²SCAN's, whose self-interaction tends to spread a carrier. The trapped hole's energy is taken from its orbital, as calculated in the same structure without that carrier.", "At a charge of −3, it has 4 O at 2.18 to 2.39 Å, where Si had 4 O at 1.61 Å, and lies 0.9 Å off the site, and 2 O atoms have moved 0.9 to 1.0 Å away from the defect's site. At a charge of −1, it has 5 O at 2.27 to 2.76 Å, where Si had 4 O at 1.61 Å, and lies 0.9 Å off the site, and one O atom has moved 1.6 Å away from the defect's site, and two O have formed a bond of 1.40 Å. At a charge of 0, with one unpaired electron and 66% of the atoms' spin on one O, it has 6 O at 2.28 to 2.58 Å, where Si had 4 O at 1.61 Å (of which 1 O is now 3.04 Å away), and lies 1.5 Å off the site, and one O atom has moved 1.9 Å off its site, and two O have formed a bond of 1.28 Å. At a charge of +1, it has 6 O at 2.25 to 2.66 Å, where Si had 4 O at 1.61 Å (of which 1 O is now 2.89 Å away), and lies 1.4 Å off the site, and one O atom has moved 2.0 Å off its site, and two O have formed a bond of 1.37 Å. At a charge of +2, with one unpaired electron and 83% of the atoms' spin on two O, it has 6 O at 2.26 to 2.66 Å, where Si had 4 O at 1.61 Å (of which 1 O is now 2.90 Å away), and lies 1.4 Å off the site, and one O atom has moved 2.1 Å off its site, and two O have formed a bond of 1.25 Å.", "The defect's own relaxation in DD-RSH-CAM gained 0.24 eV at +3, 0.39 eV at +2, 0.12 eV at +1, 0.27 eV at 0, 0.15 eV at −1, 0.07 eV at −2 and 0.07 eV at −3. With self-interaction taken out, the study in r²SCAN traps a hole 3.46 eV from the valence-band top, at a charge of −2. Methods can differ by half an eV or more on such a carrier, even on one structure.", "The following capture's numbers are only for information, and aren't settled, since one of its two states isn't counted as stable. At a charge of −2 the defect can capture a hole from the valence-band top, which frees 4.48 eV. The atoms then move, by 5.5 amu^½ Å in mass-weighted distance, and give 3.26 eV to phonons, so the emission peaks at 1.22 eV. Of that relaxation, 0.28 eV is the correction for the cell's size, mostly for the ions' polarisation beyond it. The motion and its forces are only those within the cell. By the forces that set off that motion, the phonons' mean energy is 46 meV, and so the Huang–Rhys factor is 71. That makes the band 0.91 eV wide at half its height in the cold, and 1.08 eV at 300 K. The two states' parabolas cross 0.11 eV up, which is the classical barrier to capture without light. Any error in DD-RSH-CAM's gap passes into these energies. This capture is at the level (−1/−2), 4.48 eV above the valence-band top and 4.41 eV below the conduction-band bottom. That isn't among the levels above, since the state at a charge of −2 misses being stable by 0.10 eV where it comes nearest. In that state, with one unpaired electron and 90% of the atoms' spin on two O, it has 4 O at 2.18 to 2.40 Å, where Si had 4 O at 1.61 Å, and lies 0.9 Å off the site, and one O atom has moved 1.0 Å away from the defect's site.", "The search can miss holes that are trapped on separate anions, and the hybrid was given a further start for them only where its notes say so, on one choice of atoms. So a state with several holes may lie lower than any here, by some tenths of an eV or more, which would move or add levels on the valence band's side.", "At a charge of +3, some of the holes are in a bond between the host's own O atoms. In DD-RSH-CAM the lowest such bond that we found in the perfect crystal, calculated likewise, has its own level (+2/0) 0.98 eV above the valence-band top. To move two of the defect's holes into one far away would cost 2.53 eV at +3. The perfect crystal wasn't tried with several such bonds, which may attract each other, so a level at which a second one forms may still be the host's."]}, "run_times": ["HSE06 single point, with a search for lower states, in our DFT code (96 atoms): 658 s on 8 vCPUs (AMD EPYC).", "HSE06 relaxation, with a search for lower states, in our DFT code, 6 runs (96 atoms): 410 to 4,038 s each on 8 vCPUs (AMD EPYC, Intel Xeon).", "HSE06 band edges of the host in our DFT code (12 atoms): 18 s on 16 vCPUs (AMD EPYC).", "HSE06 relaxation of the host's own cell in our DFT code (12 atoms): 39 s on 8 vCPUs (AMD EPYC).", "HSE06 band edges of the host in our DFT code (12 atoms): 88 s on 8 vCPUs (Intel Xeon).", "HSE06 relaxation, with a search for lower states, in our DFT code, 2 runs (96 atoms): 22 to 38 s each on one H200.", "HSE06 relaxation, with a search for lower states, in our DFT code, 2 runs (96 atoms): 24 to 32 s each on one H100.", "DD-RSH-CAM single point, with a search for lower states, in our DFT code (96 atoms): 839 s on 8 vCPUs (AMD EPYC).", "DD-RSH-CAM relaxation, with a search for lower states, in our DFT code, 6 runs (96 atoms): 620 to 12,155 s each on 8 vCPUs (AMD EPYC, Intel Xeon).", "DD-RSH-CAM band edges of the host in our DFT code (12 atoms): 33 s on 16 vCPUs (AMD EPYC).", "DD-RSH-CAM relaxation of the host's own cell in our DFT code (12 atoms): 637 s on 8 vCPUs (Intel Xeon).", "DD-RSH-CAM band edges of the host in our DFT code (12 atoms): 148 s on 8 vCPUs (Intel Xeon).", "DD-RSH-CAM relaxation, with a search for lower states, in our DFT code, 2 runs (96 atoms): 47 to 54 s each on one H200.", "DD-RSH-CAM relaxation, with a search for lower states, in our DFT code, 2 runs (96 atoms): 40 to 55 s each on one H100.", "HSE06 single point, with a search for lower states, in our DFT code (96 atoms): 23 s on one H200.", "DD-RSH-CAM single point, with a search for lower states, in our DFT code (96 atoms): 19 s on one H100.", "HSE06 single point of a reference in our DFT code, 2 runs (1 to 2 atoms): 11 to 16 s each on 8 vCPUs (AMD EPYC).", "r²SCAN single point, with a search for lower states, in our DFT code, 8 runs (96 atoms): 58 to 312 s each on 8 vCPUs (AMD EPYC, Intel Xeon).", "r²SCAN single point of a reference in our DFT code, 2 runs (1 to 2 atoms): 3 to 4 s each on 8 vCPUs (AMD EPYC).", "G₀W₀ of the host in our DFT code (12 atoms): 10 s on 16 vCPUs (AMD EPYC).", "G₀W₀ of a doped supercell in our DFT code, 3 runs (96 atoms): 72 to 132 s each on 16 vCPUs (AMD EPYC, Intel Xeon)."]}